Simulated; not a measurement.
{"formula": "C18H18OSi", "space_group": "P2_1", "property": "spin–orbit splittings at the band edges", "method": {"name": "r²SCAN with spin–orbit coupling", "program": "dft", "known_error": "In our tests on 11 semiconductors with no atom heavier than tellurium, r²SCAN's split-off energies were typically 5% under the measured ones (in Carrier and Wei, arXiv:cond-mat/0403409), while its gaps are usually too narrow, and its spin splittings have had only one test against measurement (Sakano et al., arXiv:1205.3005)."}, "notes": ["The bands, and so the gap, were made self-consistent with spin–orbit coupling, with no atom moved.", "Coordinates of k are in the reciprocal axes of the conventional cell.", "The remaining notes are on the crystal's structure and ground state.", "In a crystal of molecules, the gap in r²SCAN+rVV10 was typically 35 to 45% narrower than by G₀W₀ in our tests."], "structure": {"cell": {"a": 7.77, "b": 8.426, "c": 11.472, "beta": 108.79}, "sites": [["H", "2a", 0.0375, 0, 0.2307], ["H", "2a", 0.0634, 0.2048, 0.7243], ["H", "2a", 0.0351, 0.9155, 0.4437], ["H", "2a", 0.0989, 0.201, 0.1166], ["H", "2a", 0.1393, 0.5432, 0.9091], ["H", "2a", 0.1626, 0.7047, 0.1651], ["H", "2a", 0.1261, 0.7321, 0.509], ["H", "2a", 0.1921, 0.4453, 0.7872], ["H", "2a", 0.2074, 0.1564, 0.4282], ["H", "2a", 0.2468, 0.4493, 0.0898], ["H", "2a", 0.2506, 0.8517, 0.4376], ["H", "2a", 0.2818, 0.432, 0.3924], ["H", "2a", 0.2961, 0.0317, 0.0006], ["H", "2a", 0.3866, 0.7587, 0.9609], ["H", "2a", 0.3942, 0.1366, 0.214], ["H", "2a", 0.4386, 0.8655, 0.7167], ["H", "2a", 0.4479, 0.0871, 0.8674], ["H", "2a", 0.451, 0.602, 0.5672], ["Si", "2a", 0.2703, 0.9524, 0.6457], ["C", "2a", 0.0281, 0.094, 0.759], ["C", "2a", 0.0605, 0.8122, 0.7826], ["C", "2a", 0.0642, 0.3104, 0.153], ["C", "2a", 0.0992, 0.5948, 0.1789], ["C", "2a", 0.1057, 0.5338, 0.8093], ["C", "2a", 0.1093, 0.9542, 0.7374], ["C", "2a", 0.1451, 0.4521, 0.136], ["C", "2a", 0.1612, 0.8542, 0.4942], ["C", "2a", 0.2825, 0.2278, 0.507], ["C", "2a", 0.3243, 0.3857, 0.4855], ["C", "2a", 0.3327, 0.1629, 0.6239], ["C", "2a", 0.3747, 0.9584, 0.077], ["C", "2a", 0.4183, 0.4802, 0.5824], ["C", "2a", 0.4237, 0.8029, 0.0546], ["C", "2a", 0.4263, 1.0159, 0.1953], ["C", "2a", 0.4304, 0.2608, 0.7255], ["C", "2a", 0.4749, 0.4205, 0.704], ["C", "2a", 0.4826, 0.207, 0.8489], ["O", "2a", 0.1424, 0.679, 0.7586]], "relaxed_in": "r²SCAN+rVV10", "starting_structure": "a measured one from the Crystallography Open Database"}, "values": {"r²SCAN_gap_without_the_coupling_eV": 3.29, "r²SCAN_gap_with_the_coupling_eV": 3.29, "valence_top_at": "zone-boundary point k = (0.5, 0, −0.5)", "conduction_bottom_at": "near k = (0.5, 0.33, −0.5)", "valence_spin_splitting_meV": 0, "valence_spin_splitting_coefficient_α_eV_Å": "under 0.05", "conduction_spin_splitting_meV": 0}, "ground_state": {"method": "r²SCAN+rVV10", "program": "dft", "energy_above_hull_meV_per_atom": 211, "magnetic_order": "none"}, "notes_on_the_results": {"notes": ["Without the coupling, neither edge is a threefold level that lies clear of the other bands, so no split-off energy is given.", "Spins at the valence edge: the band's two branches lie within 1 meV of each other. Near the zone-boundary point k = (0.5, 0, −0.5) they have no splitting that is linear in k, or one with a coefficient under 0.05 eV Å.", "Spins at the conduction edge: the band's two branches lie within 1 meV of each other. The edge lies 0.124 Å⁻¹ from the zone-boundary point k = (0.5, 0.5, −0.5), where time reversal makes them meet, and 13 meV lower than the band there. That is more than the splitting, so the edge has been moved by something else, and no linear coefficient describes it."]}, "run_times": {"this_property": ["r²SCAN single point, 2 runs (76 atoms): 21 s (18 k-points) and 44 s (60 k-points) on 16 vCPUs (Intel Xeon).", "r²SCAN single point with band energies, 2 runs (76 atoms, 18 k-points): 26 s (bands at 14 k-points) and 71 s (bands at 64 k-points) on 16 vCPUs (Intel Xeon).", "r²SCAN+SOC single point with band energies (76 atoms, 18 k-points, with a search for the band edges over many further k-points): 5.0 min on 16 vCPUs (Intel Xeon).", "Together these used 2.1 vCPU-hours."]}}